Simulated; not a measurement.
{"material": "amorphous SiO₂/largely crystalline HfO₂ with an oxide layer of 75% Sn and 25% Ag", "family": "dipole layers between amorphous silica and largely crystalline hafnia", "design": {"dopant": "Sn", "codopant": "Ag", "share": 25}, "added_cations_1e14_per_cm2": {"Ag": 1.81, "Sn": 5.44}, "method": "Learned potentials made this structure. NEP89 quenched the two films, and PET-MAD relaxed them, and then, with every mass set to 25 u, melted the middle of the stack at 5000 K, held it at 3200 K for 4.5 ps, cooled it to 1400 K in 9 ps and then to 100 K, and relaxed it. r²SCAN at 500 eV (PAW, Γ point, dipole correction) then relaxed it for up to 12 steps, towards 0.12 eV/Å. Atoms tagged 0 stayed where the potentials put them, and those tagged 2 moved as one body. The undoped stacks' and crystalline oxides' values were calculated beforehand in the DFT code, with the same PAW files. A threshold shift is the vacuum step of a blank, which is the same stack with a layer of HfO₂, less this stack's.", "check_against_measurements": "This method missed its check: for six elements, differences between mean shifts were 0.32 V off, where 0.25 was allowed and predicting no change gives 0.44. That supports a large change's direction, and not its size. The other quantities are unchecked. No measured shift was compared for Ag. No measured shift was compared for Sn.", "limits": "There is no silicon channel, gate metal or fixed charge, and the layer was put at the interface by hand. The potentials have no explicit long-range electrostatics. PET-MAD's energies favour large dipoles more than r²SCAN's do, so it probably exaggerates differences between layers. The slab's free faces can set its gap. The melt's height is fixed by an assumed volume for each oxide, which the added thickness mostly repeats.", "note": "This is one small glass. Its step scatters from glass to glass by 0.6 to 1.2 V, depending on the layer, so only the mean of many is a prediction. A state's shares are as the DFT code divides it among the atoms, and another division would give other shares.", "zero_of_the_shifts": "The blank only adds HfO₂ to HfO₂, which should shift nothing, yet its vacuum step lies 0.26 ± 0.05 V from that of the stack with no layer, for an unknown cause. So the zero of these shifts is unsure by about that much, and those from the blank were mostly more negative than the measured ones. This layer's mean shift is negative from the blank and positive from the stack with no layer, so the calculation doesn't show which way it moves a threshold.", "threshold_shift_of_all_cells_V": {"mean": -0.268, "standard_error": 0.071, "cells": 116, "mean_from_the_stack_with_no_layer": 0.018}, "r2SCAN": {"vacuum_step_hafnia_less_silica_eV": -1.837, "slab_gap_eV": 1.122, "highest_filled_state_shares": {"O": 0.35, "Si": 0.02, "Hf": 0.0, "Ag": 0.63, "Sn": 0.01}, "lowest_empty_state_shares": {"O": 0.58, "Si": 0.02, "Hf": 0.02, "Ag": 0.02, "Sn": 0.36}, "threshold_shift_V": 0.692, "largest_force_left_eV_per_angstrom": 1.28, "dopants": {"Ag": {"effective_coordination_number": 3.33, "oxygen_bond_angstrom": 2.374, "share_of_its_oxygens_on_Si": 0.43, "share_of_its_oxygens_on_Hf": 0.57}, "Sn": {"effective_coordination_number": 4.65, "oxygen_bond_angstrom": 2.04, "share_of_its_oxygens_on_Si": 0.52, "share_of_its_oxygens_on_Hf": 0.33}}, "Si_O_Si_bridges": 40, "oxygens_on_one_Si": 16, "O_O_bonds": 0}, "structure_from_the_learned_potentials": {"cell_angstrom": [10.5, 10.5, 29.0], "elements": "O O O O O O O O O Si O O Si Si O Si Si Si O O O O O O O Si O O O O O Si O O O O O O O O O O Si Si Si O Si O O O Si O O O Si Si O O Si Si Si O Si O Si Si O O Si O Si Si O Hf O O Hf Hf Hf O O Hf Hf O O O O Hf O O O O Hf Hf Hf Hf Hf O O O O Hf Hf O O O Hf O Hf O O O Hf Hf O O Hf O O Hf O Hf O O O Hf Hf O O O O O O Hf O O O O O O O O O O O O Ag O Sn Sn Sn O O O O O Sn Ag Sn O O O O O Sn", "tags": "011011101101010001010010001001110010000111001101111111010001000001001111211122121221111211221111112221122222122211212222221212211111221222121111111111111111111111111", "positions_angstrom": [[2.528, 2.356, 7.8], [3.001, 7.741, 10.847], [9.566, 0.574, 10.452], [9.384, 2.866, 5.528], [2.993, 0.111, 11.117], [1.456, 2.137, 10.079], [7.249, 4.443, 11.684], [5.701, 1.542, 8.186], [5.272, 2.186, 10.789], [1.699, 7.864, 9.947], [9.777, 0.232, 5.797], [0.658, 6.871, 10.716], [1.121, 2.605, 8.574], [9.691, 1.186, 11.956], [4.651, 5.591, 5.258], [5.046, 5.304, 8.412], [5.757, 1.38, 6.573], [9.901, 9.659, 9.792], [10.267, 6.33, 7.613], [5.0, 6.381, 15.093], [6.161, 8.542, 7.915], [0.676, 4.146, 8.418], [4.113, 8.838, 12.922], [8.3, 8.687, 6.246], [2.06, 7.514, 8.398], [2.782, 2.344, 6.182], [3.465, 8.114, 19.827], [6.246, 7.569, 5.472], [6.214, 5.723, 7.38], [5.156, 5.831, 12.528], [9.161, 8.487, 10.611], [9.949, 7.476, 11.645], [2.756, 3.814, 5.494], [6.211, 10.37, 6.098], [7.626, 2.664, 9.74], [10.495, 1.789, 7.733], [9.468, 9.701, 8.252], [2.093, 6.323, 6.089], [4.251, 1.66, 5.96], [5.155, 9.222, 10.381], [1.0, 9.332, 9.868], [6.912, 7.27, 10.262], [6.706, 8.83, 6.418], [8.045, 3.649, 6.114], [4.349, 9.866, 11.683], [5.085, 0.546, 12.578], [3.29, 5.213, 6.076], [8.81, 0.359, 13.008], [0.786, 1.155, 12.358], [4.727, 6.704, 9.187], [4.717, 2.105, 12.3], [5.508, 4.056, 9.234], [10.392, 8.426, 12.897], [9.063, 6.281, 12.202], [1.117, 7.121, 7.127], [8.359, 3.712, 10.788], [1.428, 1.684, 5.533], [7.371, 4.934, 5.286], [9.78, 4.975, 8.379], [2.073, 1.425, 11.413], [6.162, 5.963, 5.775], [6.855, 2.518, 6.137], [9.676, 9.382, 6.681], [8.59, 4.231, 7.554], [10.389, 1.69, 6.101], [5.745, 7.987, 9.431], [3.717, 4.89, 7.607], [0.492, 8.458, 6.436], [5.18, 7.172, 16.494], [9.203, 4.815, 9.893], [6.044, 2.554, 9.442], [8.977, 0.631, 16.247], [3.547, 9.105, 23.742], [3.472, 4.298, 18.045], [0.072, 2.85, 19.844], [8.339, 0.748, 17.812], [1.798, 2.704, 23.312], [1.798, 7.953, 23.31], [3.608, 9.47, 18.241], [7.05, 6.664, 23.678], [8.827, 3.322, 18.155], [3.547, 5.289, 22.211], [5.298, 7.952, 23.31], [1.667, 3.139, 17.924], [4.942, 6.042, 17.773], [7.192, 4.683, 16.254], [8.915, 8.676, 18.218], [0.051, 0.04, 22.211], [0.19, 8.124, 19.928], [3.442, 4.078, 16.014], [0.046, 3.855, 23.735], [5.297, 9.42, 21.922], [1.823, 1.735, 19.569], [5.231, 1.729, 19.529], [5.272, 6.943, 19.688], [0.279, 9.596, 18.304], [7.055, 4.286, 18.325], [7.153, 8.068, 19.987], [0.049, 6.666, 23.678], [3.549, 1.415, 23.684], [1.798, 4.169, 21.92], [7.071, 9.561, 18.441], [0.061, 4.397, 18.356], [8.8, 9.424, 21.918], [1.8, 1.442, 21.73], [8.801, 6.694, 21.724], [8.798, 2.702, 23.305], [0.049, 9.107, 23.736], [8.788, 1.798, 19.582], [7.045, 3.853, 23.731], [5.295, 1.441, 21.724], [7.049, 1.414, 23.675], [8.913, 7.193, 19.695], [1.847, 6.951, 19.584], [5.298, 6.692, 21.727], [7.03, 2.781, 19.825], [5.296, 2.703, 23.305], [8.797, 4.172, 21.917], [8.804, 1.444, 21.722], [0.047, 5.288, 22.21], [1.8, 6.691, 21.727], [7.048, 0.037, 22.209], [5.282, 0.405, 18.044], [3.548, 3.856, 23.738], [1.81, 5.666, 18.018], [7.047, 5.289, 22.21], [3.548, 0.038, 22.216], [0.06, 5.564, 20.047], [10.283, 5.189, 16.294], [3.606, 0.339, 20.115], [3.583, 5.542, 20.014], [3.493, 2.861, 19.631], [1.801, 9.417, 21.918], [8.799, 7.956, 23.306], [5.398, 8.536, 18.528], [3.548, 6.664, 23.682], [0.048, 1.414, 23.682], [5.296, 4.17, 21.916], [1.75, 8.301, 17.927], [7.048, 9.105, 23.735], [7.126, 0.265, 20.066], [10.469, 0.333, 19.94], [8.713, 5.897, 18.183], [2.001, 0.346, 18.153], [6.783, 7.585, 16.625], [4.069, 8.355, 16.535], [0.62, 2.878, 15.807], [9.122, 2.036, 15.497], [8.333, 6.275, 16.204], [1.09, 6.71, 15.702], [7.076, 6.416, 12.039], [6.828, 5.489, 19.992], [7.176, 7.942, 13.344], [5.249, 3.09, 13.511], [10.42, 10.445, 16.515], [2.666, 5.614, 13.564], [3.578, 7.028, 12.569], [7.396, 2.811, 14.455], [8.718, 9.032, 13.935], [9.514, 7.555, 15.301], [9.254, 2.759, 11.779], [3.104, 2.412, 12.223], [8.005, 10.045, 15.52], [5.317, 3.327, 18.063], [4.31, 4.694, 14.36]]}, "structure_after_r2SCAN": {"cell_angstrom": [10.5, 10.5, 29.0], "elements": "O O O O O O O O O Si O O Si Si O Si Si Si O O O O O O O Si O O O O O Si O O O O O O O O O O Si Si Si O Si O O O Si O O O Si Si O O Si Si Si O Si O Si Si O O Si O Si Si O Hf O O Hf Hf Hf O O Hf Hf O O O O Hf O O O O Hf Hf Hf Hf Hf O O O O Hf Hf O O O Hf O Hf O O O Hf Hf O O Hf O O Hf O Hf O O O Hf Hf O O O O O O Hf O O O O O O O O O O O O Ag O Sn Sn Sn O O O O O Sn Ag Sn O O O O O Sn", "tags": "011011101101010001010010001001110010000111001101111111010001000001001111211122121221111211221111112221122222122211212222221212211111221222121111111111111111111111111", "positions_angstrom": [[2.528, 2.356, 7.8], [2.932, 7.762, 10.953], [9.649, 0.62, 10.372], [9.384, 2.866, 5.528], [2.961, 0.129, 11.151], [1.459, 2.171, 10.098], [7.199, 4.372, 11.683], [5.701, 1.542, 8.186], [5.051, 2.29, 10.661], [1.704, 7.841, 9.947], [9.777, 0.232, 5.797], [0.611, 6.814, 10.583], [1.121, 2.605, 8.574], [9.705, 1.184, 11.881], [4.651, 5.591, 5.258], [5.046, 5.304, 8.412], [5.757, 1.38, 6.573], [9.929, 9.664, 9.768], [10.267, 6.33, 7.613], [4.859, 6.656, 14.575], [6.161, 8.542, 7.915], [0.676, 4.146, 8.418], [4.34, 8.882, 12.828], [8.3, 8.687, 6.246], [2.06, 7.514, 8.398], [2.782, 2.344, 6.182], [3.104, 8.183, 19.002], [6.246, 7.569, 5.472], [6.214, 5.723, 7.38], [4.824, 5.676, 12.277], [9.145, 8.519, 10.592], [9.924, 7.415, 11.522], [2.756, 3.814, 5.494], [6.211, 10.37, 6.098], [7.572, 2.553, 9.818], [10.495, 1.789, 7.733], [9.468, 9.701, 8.252], [2.093, 6.323, 6.089], [4.251, 1.66, 5.96], [5.05, 9.304, 10.22], [1.008, 9.315, 9.889], [6.824, 7.425, 10.383], [6.706, 8.83, 6.418], [8.045, 3.649, 6.114], [4.367, 9.908, 11.578], [5.169, 0.594, 12.392], [3.29, 5.213, 6.076], [8.798, 0.25, 12.818], [0.769, 1.173, 12.382], [4.73, 6.693, 9.208], [4.677, 2.117, 12.197], [5.644, 4.089, 9.192], [10.423, 8.284, 12.82], [8.992, 6.225, 12.007], [1.117, 7.121, 7.127], [8.335, 3.663, 10.756], [1.428, 1.684, 5.533], [7.371, 4.934, 5.286], [9.78, 4.975, 8.379], [2.056, 1.448, 11.423], [6.162, 5.963, 5.775], [6.855, 2.518, 6.137], [9.676, 9.382, 6.681], [8.59, 4.231, 7.554], [10.389, 1.69, 6.101], [5.684, 8.021, 9.398], [3.717, 4.89, 7.607], [0.492, 8.458, 6.436], [4.951, 7.401, 16.042], [9.154, 4.763, 9.875], [6.008, 2.546, 9.42], [8.774, 0.755, 15.619], [3.264, 9.111, 23.02], [3.228, 4.291, 17.479], [-0.21, 2.88, 19.155], [8.333, 0.763, 17.227], [1.515, 2.71, 22.59], [1.516, 7.959, 22.588], [3.339, 9.649, 17.518], [6.767, 6.67, 22.957], [8.516, 3.368, 17.461], [3.264, 5.295, 21.49], [5.016, 7.958, 22.589], [1.428, 3.179, 17.3], [4.664, 6.127, 17.149], [6.759, 4.852, 15.518], [8.632, 8.717, 17.561], [-0.231, 0.045, 21.489], [-0.062, 8.169, 19.164], [3.178, 4.007, 15.423], [-0.237, 3.861, 23.014], [5.014, 9.425, 21.2], [1.527, 1.743, 18.886], [4.996, 1.764, 18.853], [4.998, 7.042, 19.015], [-0.057, 9.616, 17.556], [6.781, 4.351, 17.651], [6.844, 8.114, 19.214], [-0.234, 6.671, 22.956], [3.267, 1.421, 22.962], [1.516, 4.174, 21.198], [6.821, 9.613, 17.627], [-0.233, 4.359, 17.622], [8.518, 9.429, 21.196], [1.518, 1.448, 21.008], [8.519, 6.7, 21.002], [8.515, 2.708, 22.583], [-0.234, 9.112, 23.014], [8.523, 1.856, 18.946], [6.763, 3.859, 23.01], [5.012, 1.446, 21.002], [6.767, 1.419, 22.953], [8.617, 7.216, 18.977], [1.546, 6.964, 18.887], [5.015, 6.697, 21.005], [6.756, 2.855, 19.149], [5.014, 2.709, 22.584], [8.515, 4.178, 21.195], [8.521, 1.449, 21.0], [-0.235, 5.294, 21.488], [1.518, 6.696, 21.005], [6.766, 0.043, 21.488], [4.998, 0.489, 17.295], [3.266, 3.862, 23.016], [1.571, 5.722, 17.21], [6.764, 5.294, 21.488], [3.266, 0.044, 21.494], [-0.202, 5.588, 19.278], [10.088, 5.127, 15.564], [3.334, 0.357, 19.357], [3.259, 5.578, 19.295], [3.239, 2.868, 19.004], [1.518, 9.423, 21.196], [8.517, 7.961, 22.585], [5.071, 8.613, 17.779], [3.265, 6.67, 22.96], [-0.234, 1.42, 22.96], [5.013, 4.176, 21.194], [1.302, 8.204, 16.963], [6.766, 9.11, 23.013], [6.82, 0.315, 19.304], [10.226, 0.349, 19.238], [8.422, 5.928, 17.427], [1.651, 0.349, 17.416], [6.579, 7.721, 16.17], [3.715, 8.462, 15.839], [0.801, 2.897, 14.814], [9.093, 2.19, 15.023], [8.031, 6.384, 15.457], [0.949, 6.658, 15.489], [6.995, 6.329, 11.965], [6.556, 5.562, 19.27], [7.39, 7.48, 13.641], [5.304, 3.066, 13.362], [10.121, 10.334, 15.616], [2.269, 6.256, 14.01], [3.534, 7.178, 12.723], [7.392, 2.899, 13.974], [8.841, 9.042, 13.835], [9.585, 7.682, 15.266], [9.258, 2.758, 11.771], [3.065, 2.418, 12.286], [7.647, 10.164, 15.116], [5.056, 3.371, 17.38], [4.506, 4.733, 14.179]]}, "run_times": ["melt and quench of 2 cells with the learned potential PET-MAD, 64 runs (165 atoms): 2,189 to 5,012 s each on 4 vCPUs (AMD EPYC, Intel Xeon).", "r²SCAN relaxation, 127 runs (165 atoms): 136 to 1,533 s each on 16 vCPUs (AMD EPYC, Intel Xeon).", "HSE06 single point, 4 runs (165 atoms): 758 to 1,166 s each on 16 vCPUs (Intel Xeon)."]}